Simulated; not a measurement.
{"formula": "ZnNiPuO6", "space_group": "C2/c", "property": "magnetic ground state among collinear orders", "method": {"name": "r²SCAN+U (U = 2.4 eV on Ni)", "program": "dft", "known_error": "On oxides and halides with a U in our tests, it told rightly whether a magnet has a net moment or is an antiferromagnet in 158 of 184, missed measured ordered moments by 0.3 μB on average, and gave an order to 10 of 11 that really have none."}, "notes": ["The moments are spins alone, and a site's is that within a sphere whose radius is about 0.4 of its atom's shortest bond.", "A label such as O3 counts that element's sites, in the structure's order.", "The values with spin–orbit coupling rest on a further run, with no atom moved and the spins started along c. All the others leave it out. A small change in an actinide's spin doesn't show that the coupling matters little.", "A partly filled 5f shell has several states in r²SCAN, and a calculation can end in one that is up to 0.1 eV per atom above the lowest, with another gap and another ranking of the magnetic orders. An order of the 5f electrons can distort a crystal far more here than it really does: in our tests it strained a cubic one by 3.5%.", "The moments on plutonium are the spins alone, without the orbital moment, which opposes the spin and is usually as large or larger. The real moments on plutonium, and their order, may be quite different, or they may vanish.", "r²SCAN puts the filled 5f levels of plutonium too high and the empty ones too low, so the real gap may be much wider than r²SCAN's, as it was by 1.5 to 2 eV in our tests of three dioxides."], "caution": "Some of these results are doubtful; see the notes after them.", "values": {"magnetic_order": "antiferromagnetic", "kind_of_order_is_decided_in_this_method": true, "net_moment_μB_per_formula_unit": 0.0, "site_moments_μB": {"Ni": [0.99, -0.99], "Pu": [1.17, -1.17], "O3": [0.14, -0.14], "O2": [0.04, -0.04], "O1": [0.11, -0.11]}, "with_spin_orbit": {"sizes_of_spin_moments_μB": {"Ni": 0.99, "Pu": 1.07}}, "without_it_on_the_same_k_points": {"sizes_of_spin_moments_μB": {"Ni": 0.99, "Pu": 1.18}}, "list_of_orders": [{"order": "parallel spins", "energy_meV_per_magnetic_atom": 0}, {"order": "spins opposed in half of the Ni–Pu pairs at 2.93 Å and half at 4.52 Å (1.2 μB on Ni)", "energy_meV_per_magnetic_atom": 1.3}, {"order": "Ni opposed to Pu (spins opposed in all of the Ni–Pu pairs at 2.93 Å and all at 4.52 Å) (1.2 μB on Ni)", "energy_meV_per_magnetic_atom": 1.6}, {"order": "spins opposed in 1/3 of the Ni–Pu pairs at 2.93 Å and all at 4.52 Å", "energy_meV_per_magnetic_atom": 2.3}, {"order": "the ground state's order (spins opposed in 2/3 of the Ni–Pu pairs at 2.93 Å and half at 4.52 Å)", "energy_meV_per_magnetic_atom": 4.6}]}, "structure": {"cell": {"a": 5.235, "b": 8.525, "c": 9.055, "beta": 90.85}, "sites": [["Zn", "4a", 0, 0, 0], ["Ni", "4e", 0, 0.323, 0.25], ["Pu", "4e", 0, 0.6633, 0.25], ["O", "8f", 0.1439, 0.4879, 0.3684], ["O", "8f", 0.1585, 0.1676, 0.3653], ["O", "8f", 0.1595, 0.1751, 0.8717]], "relaxed_in": "r²SCAN+U (U = 2.4 eV on Ni)", "starting_structure": "a calculated one from the Alexandria database"}, "ground_state": {"method": "r²SCAN+U", "program": "dft", "energy_above_hull_meV_per_atom": 126}, "notes_on_the_results": {"notes": ["By their coarse meshes of k-points, the list's energies can be several meV off.", "The crystal's relaxation began in space group P-31c with 18 atoms in the primitive cell, and didn't keep that symmetry.", "Spins are parallel out to 2.90 Å, and opposed in all of the Ni–Pu pairs at 2.95 Å.", "This is the lowest state found from 19 collinear starts. The list's distances and energies, per Ni or Pu atom, are from rougher runs with fewer k-points, on the structure to which parallel spins first relaxed. With the two compared states relaxed and with the full k-points, this state lies 4.1 meV per Ni or Pu atom below parallel spins. The list leaves out further states, from +3.7 up.", "The starting structure's symmetry leaves electrons in a partly filled degenerate level, which this order's lower symmetry splits. Parallel spins weren't found with the same distortion, so the small difference between the two may hold more than a coupling of the spins.", "The electrons with a U may settle in several states, and this is the lowest that a search found in this cell."]}}